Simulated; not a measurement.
{"formula": "Ta2Pt9Zn", "space_group": "P4/mmm", "property": "plasma frequency and Fermi velocity", "method": {"name": "r²SCAN", "program": "The DFT code and BoltzTraP2 26.3.1", "known_error": "In our tests on 28 metals, its plasma frequencies missed the measured ones by 13% in the median and were mostly too high, most of all in the magnets Fe and FeSn, at 1.7 and 2.6 times the measured."}, "notes": ["BoltzTraP2 interpolated the bands from 1800 irreducible k-points. The sums over the Fermi surface are at 300 K, without spin–orbit coupling. The plasma frequency is Drude's, unscreened. All electrons are taken to have one mean free path λ, which isn't calculated. Correlations that make electrons heavier are left out."], "values": {"plasma_frequency_eV": 1.98, "rms_fermi_velocity_1e5_m_per_s": 5.69, "resistivity_times_mean_free_path_1e-16_ohm_m2": 81.4, "lowest_plasma_frequency_eV": 1.93, "highest_plasma_frequency_eV": 2.08, "resistivity_times_mean_free_path_along_best_axis_1e-16_ohm_m2": 69.6, "resistivity_times_mean_free_path_along_worst_axis_1e-16_ohm_m2": 88.8}, "structure": {"cell": {"a": 3.96, "c": 11.774}, "sites": [["Ta", "2g", 0, 0, 0.3245], ["Pt", "1c", 0.5, 0.5, 0], ["Pt", "2e", 0, 0.5, 0.5], ["Pt", "2h", 0.5, 0.5, 0.3347], ["Pt", "4i", 0, 0.5, 0.1692], ["Zn", "1a", 0, 0, 0]], "relaxed_in": "r²SCAN", "starting_structure": "a calculated one from the Alexandria database"}, "ground_state": {"method": "r²SCAN", "program": "dft", "energy_above_hull_meV_per_atom": 16, "magnetic_order": "none"}, "notes_on_the_results": {"notes": ["The plasma frequency is 1.93 eV in the ab plane and 2.08 along c, with a root mean square of 1.98. On their own k-mesh, these sums have 0.071 states per eV and atom at the Fermi level.", "The resistivity times λ is 88.8 × 10⁻¹⁶ Ω m² in the ab plane and 69.6 along c, with a harmonic mean of 81.4."]}, "run_times": {"this_property": ["r²SCAN single point with band energies (12 atoms, 256 k-points, bands at 56 k-points): 16 s on 4 vCPUs (AMD EPYC).", "r²SCAN single point with band energies, 9 runs (12 atoms, 256 k-points): from 12 s (bands at 126 k-points) to 31 s (bands at 900 k-points) on 16 vCPUs (AMD EPYC), summing to 3.4 min.", "BoltzTraP2, band interpolation and Boltzmann transport, 5 runs (12 atoms, 10 bands): from 3 s (126 irreducible k-points) to 31 s (1,800 irreducible k-points) on 4 vCPUs (AMD EPYC), summing to 51 s.", "Together these used 58 vCPU-minutes."]}}